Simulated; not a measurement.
{"formula": "LiV3O8", "space_group": "P2_1/m", "property": "the electronic and static permittivities, Born charges and optical vibrations at Γ", "method": {"name": "the dielectric response, starting from the crystal as relaxed in r²SCANh", "program": "our DFT code", "run_in": "r²SCANh", "as_run": ["Our DFT code calculated the response to a field and the vibrations at Γ by perturbation theory in r²SCANh, for the relaxed crystal. The force constants come from a coarser k-mesh than usual, and are corrected by the change that r²SCAN shows between the two."], "by_quantity": ["birefringence: r²SCANh, of the electrons alone, at long wavelengths; in size", "refractive index: r²SCANh, of the electrons alone, at long wavelengths"], "in_general": "Perturbation theory gives the electronic permittivity and, except in most magnets, the Born charges. Where it can't take the ground state's functional, another stands in. Harmonic vibrations give the ions' part. Against measurements, r²SCAN's electronic permittivity was typically 5% off (HSE06's 2%), at worst 31% high or 66% low, and the top frequency 3%. Across 120 crystals, r²SCAN's static permittivity was typically 4% off below 20, and 21% above. Our DFT code gives the electrons' response and force constants. A repeat uses VASP. Our own scripts take slopes where runs give only forces or Berry phases, impose symmetry and sum rules, find the modes, and apply Gonze and Lee's formulas.", "caveats": ["Those differ slightly, which adds to the error of any difference between the runs, and can by itself fail a check."]}, "notes": ["Our DFT code calculated the response to a field and the vibrations at Γ by perturbation theory in r²SCANh, for the relaxed crystal. The force constants come from a coarser k-mesh than usual, and are corrected by the change that r²SCAN shows between the two."], "caution": "Some of these results are doubtful; see the notes after them.", "structure": {"cell": {"a": 6.67, "b": 3.538, "c": 11.706, "beta": 104.8}, "sites": [["Li", "2e", 0.183, 0.25, 0.1814], ["V", "2e", 0.6964, 0.25, 0.0379], ["V", "2e", 0.7306, 0.25, 0.3074], ["V", "2e", 0.8697, 0.25, 0.5812], ["O", "2e", 0.0525, 0.25, 0.4281], ["O", "2e", 0.1808, 0.25, 0.6759], ["O", "2e", 0.3928, 0.25, 0.9594], ["O", "2e", 0.505, 0.25, 0.2209], ["O", "2e", 0.6704, 0.25, 0.4507], ["O", "2e", 0.7632, 0.25, 0.6879], ["O", "2e", 0.8218, 0.25, 0.9382], ["O", "2e", 0.873, 0.25, 0.1727]], "relaxed_in": "r²SCANh", "starting_structure": "a calculated one from the Materials Project"}, "values": {"electronic_permittivity": 4.74, "static_permittivity": null, "refractive_index": 2.178, "birefringence": 0.496, "lowest_optical_vibration_at_Γ_in_cm⁻¹": -6, "highest_vibration_at_Γ_without_the_longitudinal_shift_in_cm⁻¹": 1095, "highest_vibration_at_Γ_with_the_longitudinal_shift_in_cm⁻¹": 1097}, "notes_on_the_results": {"notes": ["Electronic permittivity ε∞, with the ions held: 5.60 along b, and from 3.50 to 5.13 in the plane of a and c, with a mean of 4.74. Well below the gap and above the vibrations, the mean gives a refractive index of 2.178, and the birefringence is 0.496.", "Born charges in e, as means over directions, with their range over an element's sites: Li +1.47, V +4.81 to +5.65, O −2.82 to −1.43.", "The static permittivity is too unsure to count as a result. A polar vibration, at 10 cm⁻¹, is too near zero to tell whether the crystal would distort, since for such a vibration a real frequency under 48 cm⁻¹ can't be told from an imaginary one. As calculated, the static permittivity would be 483 along b, and from 6.93 to 31.1 in the plane of a and c, with a mean of 174.", "Optical vibrations at Γ, without the longitudinal shift, run from 6i to 1095 cm⁻¹, and number 69. The lowest one's kinetic energy is 96% Li, and the highest one's 74% O and 26% V. With the field that a long polar wave brings, the highest frequency in any direction is 1097 cm⁻¹."], "on_the_method": {"caveats": ["The static permittivity is too unsure to count as a result. A polar vibration, at 10 cm⁻¹, is too near zero to tell whether the crystal would distort, since for such a vibration a real frequency under 48 cm⁻¹ can't be told from an imaginary one."]}}, "run_times": {"this_calculation": ["Our DFT code, r²SCANh DFPT Γ-point phonons with their ground state (24 atoms, 18 k-points): 72 min on 16 vCPUs (Intel Xeon).", "Our DFT code, r²SCAN DFPT Γ-point phonons with their ground state (24 atoms, 18 k-points): 11 min on 16 vCPUs (Intel Xeon).", "Our DFT code, r²SCAN DFPT Γ-point phonons with their ground state (24 atoms, 60 k-points): 61 s on 16 vCPUs (Intel Xeon).", "Our DFT code, r²SCANh single point (24 atoms, 18 k-points): 19 s on 16 vCPUs (Intel Xeon).", "Our DFT code, r²SCANh DFPT permittivity and Born charges with their ground state (24 atoms, 18 k-points): 8.2 min on 16 vCPUs (Intel Xeon).", "Together these used 24 vCPU-hours."]}}